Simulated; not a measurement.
{"material": "amorphous Hf₆₄Al₃₆ oxynitride with 12% N", "family": "amorphous high-κ oxides", "design": {"base": "Al", "second": "Hf", "second_percent": 64, "third": null, "third_percent": 0, "fourth": null, "fourth_percent": 0, "nitrogen": 12}, "nominal_atomic_percent": {"Al": 13.25, "Hf": 23.56, "N": 7.58, "O": 55.61}, "method": "The learned potential PET-MAD-S 1.6 cooled 6 melts of about 100 atoms (starting temperature 4300 to 4500 K) at 94 to 99 K/ps, with its pressure corrected to DFT's, to 45% of their starting temperature, and then to 300 K in a few ps. r²SCAN+rVV10 then relaxed each glass's atoms and volume at 0 K. Springs kept the hot anions from pairing. So fast a quench leaves more disorder than a real glass has, and the composition may really crystallise or unmix. VASP then calculated the cells in r²SCAN+rVV10 at one k-point, without spin. A cell counts as relaxed if no force is over 0.15 eV/Å. A learned potential proposes how the ions follow a strain or a field, and directions in which it slides are pinned. That can leave one cell's modulus a fifth too high. The moduli are Voigt's averages, an upper bound. Neighbours are counted within 1.32 times the cation's usual distance to its three nearest anions, and their means are over the cations. The mean bond length averages each kind of bond's median. The formation energy is from the elements' crystals and molecules, whose runs had their own cutoff and k-meshes, with no correction. The electrons' responses are plain r²SCAN's. The spectrum is of independent electrons on a finer mesh, with the empty bands raised by HSE06's shift. Tauc's line is fitted where α is 30,000 to 200,000 per cm, and no gap is given where it ends well below the cells' lowest transitions. The index is at 633 nm, from ε∞ in a finite field, with that spectrum's dispersion.", "check_against_measurements": {"summary": "Against measurements on dense films and bulk glasses of oxides and oxynitrides, this method's mean error, and its root-mean-square error in a change, were: density 1% low and 5% (45 cases); Young's modulus 18% low and 21% (29 cases); index 1% high and 3% (34 cases); dielectric constant κ 3% low and 37% (76 cases); Tauc gap 13% low and 23% (31 cases, and 1 with no value). Over amorphous materials of all sorts, they were 1% high and 2% for 50 bond lengths, and 1% high and 13% for 53 coordination numbers. No formation energy or thermal conductivity was compared.", "properties": {"density": {"bar": "met", "least_change_taken_as_resolved": "12%"}, "Young's modulus": {"bar": "missed, with an error in a change of 21% (23% among films), against a bar of 11% and 64% for predicting no change", "least_change_taken_as_resolved": "26%"}, "refractive index": {"bar": "missed, with an error in a change of 4.1% among films, against a bar of 3.5% and 19% for predicting no change", "least_change_taken_as_resolved": "7%"}, "dielectric constant κ": {"bar": "missed, with an error in a change of 37% (45% among films), against a bar of 15% and 90% for predicting no change", "least_change_taken_as_resolved": "57%"}, "Tauc gap": {"bar": "missed, with an error in a change of 23%, against a bar of 9% and 39% for predicting no change", "least_change_taken_as_resolved": "26%"}, "mean bond length": {"bar": "missed, with an error in a change of 2.7% among films, against a bar of 2% and 22% for predicting no change", "least_change_taken_as_resolved": "4%"}, "mean coordination number": {"bar": "missed, with an error in a change of 13% (15% among films), against a bar of 10% and 69% for predicting no change", "least_change_taken_as_resolved": "17%"}}}, "density_g_per_cm3": {"mean": 7.758, "standard_error": 0.109, "cells": 6}, "youngs_modulus_gpa": {"mean": 157.372, "standard_error": 6.971, "cells": 6}, "refractive_index": {"mean": 2.042, "standard_error": 0.016, "cells": 4}, "static_dielectric_constant": {"mean": 16.048, "standard_error": 0.722, "cells": 4}, "tauc_gap_ev": {"mean": 4.585, "standard_error": 0.209, "cells": 4}, "mean_coordination": {"mean": 5.653, "standard_error": 0.047, "cells": 6}, "mean_bond_length_angstrom": {"mean": 2.032, "standard_error": 0.004, "cells": 6}, "formation_energy_ev_per_atom": {"mean": -3.289, "standard_error": 0.01, "cells": 6}, "reuss_lower_bound_on_youngs_modulus_gpa": 147.706, "neighbours": {"Al": {"N": {"number": 0.588, "median_distance_angstrom": 1.857}, "O": {"number": 3.9, "median_distance_angstrom": 1.806}}, "Hf": {"N": {"number": 0.88, "median_distance_angstrom": 2.117}, "O": {"number": 5.43, "median_distance_angstrom": 2.12}}, "N": {"Al": {"number": 1.022, "median_distance_angstrom": 1.857}, "Hf": {"number": 2.717, "median_distance_angstrom": 2.117}}, "O": {"Al": {"number": 0.931, "median_distance_angstrom": 1.806}, "Hf": {"number": 2.301, "median_distance_angstrom": 2.12}}}, "spectrum": {"note": "Near and below the gap it includes the defect states that so fast a quench leaves.", "photon_energy_ev": [3.6, 4.1, 4.6, 5.1, 5.6, 6.1, 6.6, 7.1, 7.6], "epsilon_2": [0.0, 0.017, 0.121, 0.295, 0.94, 1.806, 2.455, 3.282, 3.95]}, "notes_on_the_results": {"remarks": ["HSE06's highest filled and lowest empty levels at Γ, which may be a defect's, lie 4.84, 3.85, 4.64, 4.36 eV apart in the cells. It puts the six levels on each side of the gap 0.95 eV further apart, on average, than r²SCAN does.", "Tauc's line is fitted to the cells' mean r²SCAN spectrum of independent electrons, raised by that much, where α is 30,000 to 200,000 cm⁻¹. α first reaches 10,000 cm⁻¹ at 4.55 eV and 100,000 cm⁻¹ at 5.60 eV.", "The cells' own indices are 2.032, 2.038, 2.087, 2.009, and those cells' mean density is 7.646 g/cm³."]}, "run_times": ["melt and quench on the learned potential PET-MAD-S 1.6 (with VASP's single points, to correct its pressure), 6 runs (98 to 103 atoms): 4,922 to 8,462 s each on 4 vCPUs (AMD EPYC).", "r²SCAN+rVV10 relaxation in VASP, 6 runs (98 to 103 atoms): 516 to 900 s each on 16 vCPUs (AMD EPYC, Intel Xeon).", "r²SCAN response to a field in VASP, 4 runs (98 to 103 atoms): 1,099 to 1,693 s each on 16 vCPUs (AMD EPYC).", "r²SCAN+rVV10 force constants in VASP, 4 runs (98 to 103 atoms): 774 to 934 s each on 16 vCPUs (AMD EPYC).", "r²SCAN+rVV10 elastic constants in VASP, 6 runs (98 to 103 atoms): 1,136 to 2,426 s each on 16 vCPUs (AMD EPYC, Intel Xeon).", "HSE06 levels in VASP, 4 runs (98 to 103 atoms): 194 to 375 s each on 16 vCPUs (AMD EPYC).", "r²SCAN optical spectrum in VASP, 4 runs (98 to 103 atoms): 675 to 806 s each on 16 vCPUs (AMD EPYC)."]}